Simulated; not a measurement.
{"formula": "La2O2S", "space_group": "P-3m1", "property": "pair of antisites", "of": {"defect": "O and S on each other's sites", "charge": 0}, "method": {"name": "r²SCAN supercell, relaxed in a fixed cell", "program": "dft", "known_error": "It wasn't checked against measurement; in our tests larger cells changed it by up to 0.52 eV, and may change it by more where the two atoms aren't neighbours or leave their sites."}, "notes": ["Two nearby atoms of unlike elements, from among O and S, were exchanged in a supercell of 60 atoms that repeats every 10.7 Å, and all atoms were relaxed in the fixed cell.", "Only the neutral defect was calculated, though in a crystal with a gap a charged one may cost less.", "The remaining notes are on the crystal's structure and ground state.", "The gap in r²SCAN is typically 20 to 30% too narrow, by our tests."], "caution": "Some of these results are doubtful; see the notes after them.", "values": {"energy_to_exchange_two_nearby_atoms_eV": 2.93}, "structure": {"cell": {"a": 4.059, "c": 6.963}, "sites": [["La", "2d", "1/3", "2/3", 0.2807], ["O", "2d", "1/3", "2/3", 0.6277], ["S", "1a", 0, 0, 0]], "relaxed_in": "r²SCAN", "starting_structure": "a measured one from the Crystallography Open Database"}, "ground_state": {"method": "r²SCAN", "program": "dft", "energy_above_hull_meV_per_atom": 0, "magnetic_order": "none"}, "notes_on_the_results": {"notes": ["The pair is O–S (3.49 Å), whose exchange takes 2.93 eV.", "The mean distance to the atoms that were nearest to each site goes from 2.43 to 2.70 Å with S on O's site (4 La) and from 3.05 to 3.10 Å with O on S's site (6 La, which end at 2.40 to 3.88 Å). Those atoms are each site's nearest before the swap, and needn't be so afterwards. The distances that shorten by 0.4 Å or more, to under 3.6 Å, are 3 La–O from 3.05 to 2.41 Å and 3 O–O from 3.49 to 2.97 Å. One O atom moves by 0.9 Å.", "The crystal's gap in r²SCAN is 3.38 eV, and the swap leaves no level deep in it, and no free electrons or holes.", "A learned potential (PET-OMat) gave DFT its first guess, and found no other low minimum by pushing the atoms around this pair, leaving aside any in which it goes back. The relaxation kept any symmetry that the pair has, which may be all that stops its atoms from going back."]}, "run_times": {"this_property": ["The learned potential PET-OMat, relaxations of a supercell with an antisite pair (60 atoms, 1 defect position): 35 s on 16 vCPUs (Intel Xeon).", "r²SCAN relaxation in a fixed cell, 2 runs (60 atoms, 9 k-points, 5 steps): 34 to 42 s each on 16 vCPUs (AMD EPYC).", "r²SCAN single point, 3 runs (60 atoms): from 48 s (9 k-points, spin-polarised) to 58 s (3×3×3 k-mesh) on 16 vCPUs (AMD EPYC), summing to 2.7 min.", "r²SCAN single point, 2 runs (5 atoms): 6 s (108 k-points) and 8 s (324 k-points) on 4 vCPUs (AMD EPYC).", "Together these used 74 vCPU-minutes.", "Its runs, timed or not, include those on the perfect crystal."]}}